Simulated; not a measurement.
{"formula": "Bi2ZnPdO6", "space_group": "R3", "property": "second-order optical susceptibility", "method": {"name": "r²SCAN perturbation theory to third order, for the electrons at low frequency with the ions held", "program": "The DFT code, with our own scripts for the figures over directions", "known_error": "In our tests on CdTe, ZnGeP₂, GaAs and ZnO, whose gaps in r²SCAN are under 1.5 eV, the largest entries were 1.2, 1.2, 1.35 and 3.2 times those measured with infrared light (ZnO's by Zu et al., arXiv:2304.14532), and a smaller entry was far rougher."}, "notes": ["The response has local fields but no excitons, and keeps r²SCAN's own gap, which is about 0.9 eV on its k-mesh, though a mesh can miss the band edges.", "d is half of χ⁽²⁾, in Voigt's notation with x along a and z along c. Symmetry, and Kleinman's at low frequency, gives the entries that aren't listed, and all change sign in the inverted crystal.", "A powder's d is Kurtz and Perry's root mean square over orientations, which ignores phase matching. The largest d is a size, without its sign.", "r²SCAN can make the gap of an oxide of Zn far too narrow and the electrons' response too large, as in our tests it made ZnO's d₃₃ three times what Zu et al. (arXiv:2304.14532) measured.", "Where a cation has a lone pair, as Pb, Bi and Sn can, r²SCAN can greatly overstate the polar distortion, as it did in PbTiO₃ and Sn₂P₂S₆.", "The tests that give the known error had no compound of Bi.", "The values leave out spin–orbit coupling.", "The remaining notes are on the crystal's structure and ground state.", "The gap of an oxide of Zn, Cd, In or tetravalent Sn in r²SCAN is often half the real one."], "structure": {"cell": {"a": 5.636, "c": 13.799}, "sites": [["Bi", "3a", 0, 0, 0], ["Bi", "3a", 0, 0, 0.4944], ["Zn", "3a", 0, 0, 0.226], ["Pd", "3a", 0, 0, 0.7133], ["O", "9b", 0.0989, 0.3493, 0.7865], ["O", "9b", 0.103, 0.7406, 0.2877]], "relaxed_in": "r²SCAN", "starting_structure": "a calculated one from the Alexandria database"}, "values": {"powder_d_pm_per_V": 33.0, "largest_d_with_pump_and_harmonic_polarised_alike_pm_per_V": 43.9, "light_polarised_for_that_d": "at θ = 87° from z and φ = 34° from x", "d_pm_per_V": {"d22": 42.9, "d33": -29.7, "d11": 8.71, "d31": -2.1}, "refractive_indices_for_light_polarised": {"across c": 2.95, "along c": 2.82}, "miller_ratio_pm_per_V": 0.08}, "ground_state": {"method": "r²SCAN", "program": "dft", "energy_above_hull_meV_per_atom": 40, "magnetic_order": "none"}, "notes_on_the_results": {"notes": ["Miller's ratio is the powder's d over the cube of the mean linear susceptibility. The run bounds its own numerical error at 0.37 pm/V in an entry of d."]}, "run_times": {"this_property": ["r²SCAN DFPT Raman tensors and χ⁽²⁾ with their ground state (10 atoms, 4×4×4 k-mesh, 7×7×7 k-mesh for the density and further k-points of its own for the field's response): 3.9 min on 16 vCPUs (Intel Xeon)."]}}